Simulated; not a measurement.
{"formula": "Nb3RhIr2", "space_group": "P4/mmm", "property": "relaxed structure and formation energy", "method": {"name": "r²SCAN", "program": "dft", "known_error": "On alloys and other crystals with few anions or none in our tests, it missed measured formation enthalpies by 0.05 eV per atom and volumes by 1.5% on average. Its competing phases and elements may have used any of our builds. Put on one zero, their energies agreed within 0.13 meV per atom in nine of ten, but about one magnetic run in fifty ended in another state."}, "notes": ["A learned potential took the relaxation's first steps, and DFT finished it. No distortion of lower symmetry was looked for, except any that an order of spins or orbitals brings, so the crystal may be unstable against one.", "The values with spin–orbit coupling rest on a further run, with no atom moved. All the others leave it out.", "The hull is built from a list of measured and predicted phases of these elements, in the same method. Most of those were relaxed by a learned potential and then loosely by DFT, which in a few left the potential's cell as it was.", "In our tests the cohesive energies of 22 transition metals missed by 0.4 eV per atom on average, and a compound carries its elements' errors in proportion.", "The states at the Fermi level are averaged over about 0.1 eV.", "A label such as Nb1 counts that element's sites, in the structure's order.", "The formation energy is relative to bcc Nb, fcc Rh and fcc Ir.", "Our list of phases has no other structure of this formula, so none was compared."], "values": {"formation_energy_eV_per_atom": -0.545, "energy_above_hull_meV_per_atom": 21, "cohesive_energy_eV_per_atom": 7.04, "band_gap_eV": 0.0, "states_at_fermi_level_per_eV_per_atom": 0.78, "unenhanced_sommerfeld_coefficient_mJ_per_K2_per_mol_of_atoms": 1.83, "density_g_per_cm3": 13.44, "volume_Å3_per_atom": 15.77, "magnetic_order": "none", "formation_energy_with_spin_orbit_eV_per_atom": -0.541, "band_gap_with_spin_orbit_eV": 0.0, "states_at_fermi_level_with_spin_orbit_per_eV_per_atom": 0.79, "dimensions_of_bonding": 3, "is_polar": false, "nearest_neighbours_Å": {"Nb–Ir": 2.79, "Nb–Rh": 2.79}, "neighbours": {"Nb1": "8 Ir at 2.81 Å and 4 Nb at 2.86 Å [cuboctahedron]", "Nb2": "4 Ir at 2.79 Å, 4 Rh at 2.79 Å and 4 Nb at 2.86 Å [cuboctahedron]", "Rh": "8 Nb at 2.79 Å and 4 Rh at 2.86 Å [cuboctahedron]", "Ir": "8 Nb (4 at 2.79 and 4 at 2.81 Å) and 4 Ir at 2.86 Å [cuboctahedron]"}, "shortest_distances_of_other_pairs_Å": {"Rh–Ir": 3.85}, "lowest_mixture_of_other_formulas": [{"formula": "NbIr", "space_group": "Cmcm", "share_of_atoms": 0.556, "formation_energy_eV_per_atom": -0.59}, {"formula": "Nb3Ir", "space_group": "Pm-3n", "share_of_atoms": 0.222, "formation_energy_eV_per_atom": -0.487, "structure_is_from": "the Materials Project"}, {"formula": "NbRh3", "space_group": "P6_3/mmc", "share_of_atoms": 0.222, "formation_energy_eV_per_atom": -0.582, "structure_is_from": "the Materials Project"}], "energy_above_that_mixture_meV_per_atom": 21}, "structure": {"cell": {"a": 2.857, "c": 11.59}, "sites": [["Nb", "1a", 0, 0, 0], ["Nb", "2g", 0, 0, 0.3337], ["Rh", "1d", 0.5, 0.5, 0.5], ["Ir", "2h", 0.5, 0.5, 0.1682]], "relaxed_in": "r²SCAN", "before_relaxation": {"source": "a calculated one from the Alexandria database", "space_group": "P4/mmm", "cell": {"a": 2.873, "c": 11.711}, "sites": [["Nb", "1a", 0, 0, 0], ["Nb", "2g", 0, 0, 0.3331], ["Rh", "1d", 0.5, 0.5, 0.5], ["Ir", "2h", 0.5, 0.5, 0.1678]]}}, "notes_on_the_results": {"notes": ["No lower state came from starting with parallel or opposed spins."]}, "run_times": {"relaxation_and_ground_state": ["The learned potential PET-MAD, first guess at the structure, which DFT may not use (6 atoms): 10 s on 4 vCPUs (AMD EPYC).", "r²SCAN single point, 22 runs: from 6 s (6 atoms, 324 k-points, light settings) to 25 s (12 atoms, 162 k-points, spin-polarised, light settings) on 4 vCPUs (AMD EPYC), summing to 4.2 min.", "r²SCAN relaxation (6 atoms, 392 k-points, 5 steps): 12 s on 4 vCPUs (AMD EPYC).", "r²SCAN relaxation (6 atoms, 864 k-points, 3 steps): 6 s on 16 vCPUs (AMD EPYC).", "r²SCAN single point with band energies (6 atoms, 484 k-points, bands at 207 k-points): 17 s on 4 vCPUs (AMD EPYC).", "r²SCAN single point with density of states (6 atoms, 200 k-points, 1,600-point k-mesh for the density of states): 13 s on 4 vCPUs (AMD EPYC).", "r²SCAN+SOC single point with density of states (6 atoms, 200 k-points, 1,600-point k-mesh for the density of states): 15 s on 16 vCPUs (AMD EPYC).", "Together these used 26 vCPU-minutes."]}}